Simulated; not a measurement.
{"what": "The passage of one Zr atom through monolayer 1T-SnS₂ with two S vacancies, one in each face and as close as they can be.", "series": ["Metals through monolayer 1T-SnS₂ with two S vacancies, one in each face and as close as they can be (the metal changes)", "Zr through openings in monolayer 1T-SnS₂ (the opening changes)", "Zr through sheets with two chalcogen vacancies, one in each face and as close as they can be (the sheet changes)"], "method": "Plane-wave PAW DFT in our DFT code, with a smooth cutoff about 330 eV, Gaussian smearing of 0.01 eV, a dipole correction and a search for lower electronic states at each minimum and top. Structures, and every value that names no other method, are from r²SCAN+rVV10 on Γ alone, at its own lattice constant. The values of HSE06+rVV10, rev-vdW-DF2, RPBE are single points at those structures, and not their own minima or saddles. HSE06's rVV10 has our DFT code's own fitted damping. RPBE has no dispersion. Each value under energies includes the change that r²SCAN+rVV10 gave on a Γ-centred 3×3 k-mesh. The periodic cell is neutral, with one guest, and the sheet free-standing, with no substrate, metal film or field. Energies are static, with no zero-point or thermal terms, and with collinear spin and no spin–orbit coupling.", "search": "The learned potential PET-MAD-S 1.6 proposed the structures: it dropped the atom on up to ten spots of each face (or of one, where they're alike) and put it at 16 random places in the sheet, all within 3.4 Å of the defect's middle, and relaxed 14 ways through, of which 1 had its minima relaxed in DFT. The minima and tops given here were then relaxed in r²SCAN+rVV10, with every atom free and the cell fixed, the tops by a climbing elastic band. The atom was also dropped into the widest channel, and straight over the potential's best landing, in r²SCAN+rVV10 itself. The path is the lowest over all those hops, which may be joined through copies by symmetry. Hops that looked far lower than the highest weren't climbed. No path was tried on which the atom stays behind in place of one of the sheet's, so a lower route may exist.", "lab_check": "The barriers are unchecked, as we found no measured one for a metal's passage through a known opening. Against related measurements, mostly on supported sheets or bulk crystals, r²SCAN+rVV10 missed two of our marks. Taking a top under the free atom's energy plus 0.3 eV as passable, it gave 4 of 5 reported outcomes (3 of them inferred with DFT's help), but not the only one that was blocked, Au at bilayer silica. For K on graphene it gave a binding 46% (0.46 eV) stronger, and a height just over 7% lower, than those on graphite, against marks of 25% and 7%. It met our marks on 6 bond lengths in graphene's holes (1.2% off on average; 4 are EXAFS fits of N-doped carbon powders) and on adatoms' sites and magnetism (5 of 6 right, but not Co's site).", "known_errors": "The search can miss a lower path or minimum. A second one, with other random starts and twice the effort, moved 5 of 58 random cases' barriers by over 0.1 eV: one down by 0.4 eV (53%), and four up by 8 to 14%. Another learned potential led DFT to a barrier over 0.1 eV lower in 2 of 27 (by 4 to 5%), and to such a deeper minimum in 1 of 28 (by 7% of its binding). Cells about twice as large moved 10 barriers by 0.05 eV on average (1.5% of their mean, but 45% of the smallest), and their binding energies by up to 7%, though the cases that depend most on the k-mesh weren't among them. In 4 cases VASP, on the same structures, differed by up to 0.02 eV in the barrier (at most 8%) and up to 0.13 eV in the binding energy (29% of that one).", "definitions": "A minimum counts if the guest has pulled none of the sheet's atoms from its place and lies within 4.2 Å of the defect's axis, or else only where no other was found. A landing is the lowest such one that an atom dropped from that side relaxed into, which can lie within the sheet, or at which the proposed paths stopped at over 2.0 Å from the middle on that side, if the way from there has the same top. A barrier is the path's top over that landing, so it leaves out the energy to get away again afterwards. The binding energy is the free atom's and the empty sheet's, less that of the deepest minimum that counts, which needn't lie on the path. A height is over the sheet's middle plane, as that lies about the atom. The solid metal is hcp Zr. An atom is out of its place if it has lost over half of its bonds or, except at a landing, if the guest has taken its site. Such exchanges weren't searched for, and can lie much deeper.", "empty_sheet": {"cell": "Sn16S30", "unstrained_lattice_constant_A": 3.655, "faces_are_alike": true, "widest_straight_channel_radius_to_the_nuclei_A": 2.09, "cell_moment_muB": {"r²SCAN+rVV10": 0.0, "HSE06+rVV10": 0.0, "rev-vdW-DF2": 0.0, "RPBE": 0.0}, "highest_filled_and_lowest_empty_level_from_the_upper_vacuum_eV": {"r²SCAN+rVV10": [-6.17, -5.03], "HSE06+rVV10": [-6.42, -4.85]}, "about": "This is the lowest form that was found from starts near the plain cut. One whose atoms have hopped to other sites could be lower.", "largest_move_as_the_opening_relaxed_A": 0.64}, "free_atom_moment_muB": {"r²SCAN+rVV10": 4.0, "HSE06+rVV10": 4.0, "rev-vdW-DF2": 2.0, "RPBE": 2.0}, "outcome": "A trap lies on the path, out of which the atom has to climb about 2.8 eV in r²SCAN+rVV10, more than the barrier from above.", "energies": {"barrier_from_above_eV": {"r²SCAN+rVV10": 1.72, "HSE06+rVV10": 1.97, "rev-vdW-DF2": 1.43, "RPBE": 1.34}, "binding_energy_eV": {"r²SCAN+rVV10": 7.56, "HSE06+rVV10": 7.9, "rev-vdW-DF2": 7.75, "RPBE": 6.87}, "top_over_the_free_atom_eV": {"r²SCAN+rVV10": -5.85, "HSE06+rVV10": -5.93, "rev-vdW-DF2": -6.33, "RPBE": -5.53}, "deepest_minimum_over_the_solid_metal_eV": {"r²SCAN+rVV10": -1.61}, "top_over_the_solid_metal_eV": {"r²SCAN+rVV10": 0.11}, "deepest_minimum_over_an_adatom_on_the_perfect_sheet_eV": {"r²SCAN+rVV10": -1.44, "HSE06+rVV10": -1.74, "rev-vdW-DF2": -0.81, "RPBE": -0.9}, "top_over_an_adatom_on_the_perfect_sheet_eV": {"r²SCAN+rVV10": 0.28, "HSE06+rVV10": 0.23, "rev-vdW-DF2": 0.61, "RPBE": 0.44}}, "agreement": {"barrier_from_above": "The 4 functionals span 0.63 eV (37% of r²SCAN+rVV10's value), and agree on the sign.", "binding_energy": "The 4 functionals span 1.03 eV (14% of r²SCAN+rVV10's value), and agree on the sign.", "top_over_the_free_atom": "The 4 functionals span 0.80 eV (14% of r²SCAN+rVV10's value), and agree on the sign."}, "landing_from_above": {"height_A": 1.48, "nearest_neighbours_A": {"S": [2.39, 2.4], "Sn": [2.83, 2.91, 2.91]}, "guest_hirshfeld_moment_muB": 0.0, "guest_bader_charge_e": 1.68, "sheet_bonds_opened": ["S–Sn from 2.74 to 3.30 Å", "S–Sn from 2.44 to 3.04 Å", "S–Sn from 2.51 to 3.04 Å"], "sheet_bonds_made": ["S–Sn from 2.97 to 2.45 Å"], "largest_move_of_a_sheet_atom_A": 1.09, "cell_moment_muB": {"r²SCAN+rVV10": 0.0, "HSE06+rVV10": 0.0, "rev-vdW-DF2": 0.0, "RPBE": 0.0}, "highest_filled_and_lowest_empty_level_from_the_upper_vacuum_eV": {"r²SCAN+rVV10": [-6.02, -4.8], "HSE06+rVV10": [-6.27, -4.65]}}, "top_of_the_path": {"height_A": 1.16, "nearest_neighbours_A": {"S": [2.34, 2.69], "Sn": [2.94, 3.02, 3.08]}, "guest_hirshfeld_moment_muB": 0.0, "guest_bader_charge_e": 1.61, "sheet_bonds_opened": ["S–Sn from 2.63 to 3.84 Å", "S–Sn from 2.44 to 3.01 Å"], "largest_move_of_a_sheet_atom_A": 1.21, "cell_moment_muB": {"r²SCAN+rVV10": 0.0, "HSE06+rVV10": 0.0, "rev-vdW-DF2": 0.0, "RPBE": 0.0}, "highest_filled_and_lowest_empty_level_from_the_upper_vacuum_eV": {"r²SCAN+rVV10": [-5.46, -5.02], "HSE06+rVV10": [-5.63, -4.87]}, "energy_of_bending_the_sheet_alone_eV": 3.42}, "lower_minimum_with_an_atom_of_the_sheet_out_of_its_place": {"under_the_deepest_that_counts_eV": 1.21, "height_A": 0.2, "from_the_axis_A": 2.11, "nearest_neighbours_A": {"S": [2.42, 2.44, 2.52, 2.52, 2.63]}, "sheet_bonds_opened": ["S–Sn from 2.63 to 6.68 Å", "S–Sn from 2.58 to 4.10 Å", "S–Sn from 2.74 to 5.10 Å", "S–Sn from 2.63 to 4.46 Å", "S–Sn from 2.55 to 4.50 Å", "S–Sn from 2.63 to 3.45 Å", "S–Sn from 2.54 to 3.40 Å"], "sheet_bonds_made": ["S–Sn from 4.16 to 2.62 Å", "Sn–Sn from 3.93 to 2.84 Å", "S–Sn from 5.29 to 2.58 Å", "S–Sn from 2.97 to 2.55 Å"]}, "path": {"about": "From above to below, in r²SCAN+rVV10, without the finer mesh. Energies count from the landing from above, and the images' include the smearing's entropy.", "steps": [{"minimum_eV": 0.0, "height_A": 1.48, "nearest_neighbours_A": {"S": [2.39, 2.4], "Sn": [2.83, 2.91, 2.91]}}, {"hop": "climbed", "top_eV": 1.59, "images_height_A": [1.48, 1.49, 1.69, 1.16, 0.94, 0.5, 0.38, 0.29, 0.24], "images_eV": [0.0, 0.62, 1.5, 1.59, 1.52, 0.48, -0.33, -0.48, -0.5], "images_cell_moment_muB": [0, 0, 0, 0, 0, 0, 0, 0, 0]}, {"minimum_eV": -0.5, "height_A": 0.24, "nearest_neighbours_A": {"S": [2.4, 2.47, 2.52, 2.58]}}, {"hop": "climbed", "top_eV": -0.49, "images_height_A": [0.24, 0.2, 0.17, 0.15, 0.13, 0.12, 0.11], "images_eV": [-0.5, -0.49, -0.51, -0.54, -0.6, -0.64, -0.65], "images_cell_moment_muB": [0, 0, 0, 0, 0, 0, 0]}, {"minimum_eV": -0.65, "height_A": 0.11, "nearest_neighbours_A": {"S": [2.4, 2.41, 2.54, 2.57]}}, {"hop": "not climbed, as it looked far lower than the highest"}, {"minimum_eV": -1.21, "height_A": 0.2, "nearest_neighbours_A": {"S": [2.42, 2.44, 2.52, 2.52, 2.63]}}, {"hop": "climbed", "top_eV": 0.99, "images_height_A": [0.2, 0.44, 0.58, 0.76, 0.43, 0.43, 0.61, 0.96, 2.19], "images_eV": [-1.21, -0.66, -0.11, -0.02, 0.47, 0.99, 0.58, 0.41, -0.34], "images_cell_moment_muB": [0, 0, 0, 0, 0, 0, 0, 0, 0]}, {"minimum_eV": -0.34, "height_A": 2.19, "nearest_neighbours_A": {"S": [2.35, 2.42, 2.42, 2.47]}}, {"hop": "climbed", "top_eV": -0.08, "images_height_A": [2.19, 2.25, 2.35, 3.0, 3.07, 3.11, 3.12, 3.13, 3.15], "images_eV": [-0.34, -0.33, -0.28, -0.2, -0.12, -0.08, -0.09, -0.15, -0.15], "images_cell_moment_muB": [0, 0, 0, 0, 0, 0, 0, 0, 0]}, {"minimum_eV": -0.15, "height_A": 3.15, "nearest_neighbours_A": {"S": [2.37, 2.38, 2.43, 2.46], "Sn": [3.34]}}, {"hop": "climbed", "top_eV": 0.46, "images_height_A": [3.15, 3.08, 2.77, 2.39, 2.19, 1.98, 1.83, 1.58, 1.31], "images_eV": [-0.15, -0.1, 0.19, 0.38, 0.46, 0.19, -0.11, -0.34, -0.55], "images_cell_moment_muB": [0, 0, 0, 0, 0, 0, 0, 0, 0]}, {"minimum_eV": -0.55, "height_A": 1.31, "nearest_neighbours_A": {"S": [2.37, 2.39, 2.56, 2.78], "Sn": [2.92, 3.19, 3.3]}}, {"hop": "climbed", "top_eV": 0.7, "images_height_A": [1.31, 1.16, 0.92, 0.76, 0.82, 0.08, 0.1, 0.04], "images_eV": [-0.55, -0.2, 0.66, 0.7, 0.44, 0.41, -0.44, -0.61], "images_cell_moment_muB": [0, 0, 0, 0, 0, 0, 0, 0]}, {"minimum_eV": -0.61, "height_A": 0.04, "nearest_neighbours_A": {"S": [2.38, 2.52, 2.55, 2.59], "Sn": [3.3, 3.3]}}, {"hop": "not climbed, as it looked far lower than the highest"}, {"minimum_eV": -0.47, "height_A": 0.01, "nearest_neighbours_A": {"S": [2.46, 2.48, 2.49, 2.55], "Sn": [3.25]}}, {"hop": "climbed", "top_eV": 0.04, "images_height_A": [0.01, -0.18, -0.15, -0.19, -0.38, -0.45, -0.24], "images_eV": [-0.47, -0.32, -0.2, -0.1, 0.04, -0.21, -0.5], "images_cell_moment_muB": [0, 0, 0, 0, 0, 0, 0]}, {"minimum_eV": -0.5, "height_A": -0.24, "nearest_neighbours_A": {"S": [2.4, 2.47, 2.52, 2.58]}}, {"hop": "a copy of another by symmetry", "top_eV": 1.59, "images_height_A": [-0.24, -0.29, -0.38, -0.5, -0.94, -1.16, -1.69, -1.49, -1.48], "images_eV": [-0.5, -0.48, -0.33, 0.48, 1.52, 1.59, 1.5, 0.62, 0.0], "images_cell_moment_muB": [0, 0, 0, 0, 0, 0, 0, 0, 0]}, {"minimum_eV": 0.0, "height_A": -1.48, "nearest_neighbours_A": {"S": [2.39, 2.4], "Sn": [2.83, 2.91, 2.91]}}], "crosses_this_far_from_the_axis_A": 1.5}, "structures": {"about": "Cartesian positions in Å, from r²SCAN+rVV10, of the guest and of 24 of the sheet's atoms about its way.", "cell": [[14.62, 0.0, 0.0], [-7.31, 12.662, 0.0], [0.0, 0.0, 17.0]], "empty": ["Sn -0.93 1.43 -0.62", "Sn -2.73 4.71 -0.12", "S -0.83 3.43 1.08", "S -2.94 2.68 -1.66", "Sn 0.93 -1.43 0.62", "S 2.94 -2.68 1.66", "S 0.83 -3.43 -1.08", "Sn 2.96 1.70 -0.58", "S 4.48 0.63 1.28", "S 2.75 -0.53 -1.54", "Sn 0.91 4.70 -0.26", "S 2.71 3.53 1.17", "S 1.10 2.77 -1.89", "S -0.95 5.84 -1.61", "Sn 4.54 -1.55 -0.04", "S -4.83 -2.78 1.72", "Sn -4.54 1.55 0.04", "S -2.75 0.53 1.54", "S -4.48 -0.63 -1.28", "S -4.50 3.69 1.45", "Sn -0.91 -4.70 0.26", "Sn -2.96 -1.70 0.58", "S -1.10 -2.77 1.89", "S -2.71 -3.53 -1.17"], "landing_from_above": ["Zr -0.80 -0.46 1.43", "Sn -0.84 1.77 -0.43", "Sn -2.74 4.79 -0.01", "S -0.87 3.63 1.33", "S -2.88 2.68 -1.51", "Sn 1.11 -1.61 -0.43", "S 2.71 -2.57 1.32", "S 0.88 -3.84 -1.51", "Sn 2.56 1.48 0.24", "S 4.64 0.40 1.53", "S 2.92 -0.58 -1.71", "Sn 0.95 4.77 -0.08", "S 2.67 3.82 1.53", "S 0.96 2.82 -1.71", "S -0.93 5.83 -1.50", "Sn 4.61 -1.57 -0.08", "S -4.54 -2.62 1.39", "Sn -4.59 1.60 0.13", "S -2.89 0.62 1.88", "S -4.58 -0.43 -1.46", "S -4.54 3.73 1.52", "Sn -0.91 -4.77 0.12", "Sn -2.81 -1.62 -0.17", "S -0.91 -2.81 1.88", "S -2.67 -3.75 -1.47"], "top_of_the_path": ["Zr -1.06 0.52 1.25", "Sn -1.03 0.97 -1.74", "Sn -2.72 4.59 0.12", "S -0.82 3.19 1.39", "S -2.96 2.71 -1.58", "Sn 1.08 -1.46 0.24", "S 2.90 -2.58 1.54", "S 0.89 -3.49 -1.21", "Sn 2.96 1.66 -0.58", "S 4.44 0.59 1.24", "S 2.85 -0.57 -1.68", "Sn 0.90 4.57 0.01", "S 2.79 3.47 1.27", "S 1.04 2.68 -1.77", "S -0.93 5.69 -1.36", "Sn 4.62 -1.59 -0.10", "S -4.59 -2.59 1.50", "Sn -4.64 1.62 0.03", "S -3.26 0.69 2.03", "S -4.65 -0.46 -1.44", "S -4.65 3.70 1.55", "Sn -0.90 -4.56 0.32", "Sn -2.81 -1.52 0.05", "S -0.88 -2.42 1.91", "S -2.68 -3.65 -1.30"]}, "run_times": ["relaxation with r²SCAN+rVV10 in our DFT code (3 atoms): 7 s on 8 vCPUs (AMD EPYC).", "starting structures, relaxed by the learned potential PET-MAD-S 1.6 (46 atoms): 40 s on 4 vCPUs (AMD EPYC).", "r²SCAN+rVV10 relaxations in our DFT code, with searches for lower electronic states, 31 runs (46 to 47 atoms): 23 to 559 s each on 16 vCPUs (AMD EPYC, AMD EPYC 9755, Intel Xeon).", "a search for resting places and paths, by the learned potential PET-MAD-S 1.6 (47 atoms): 935 s on 8 vCPUs (AMD EPYC).", "r²SCAN+rVV10 climbing elastic band in our DFT code, with a search for lower electronic states at its top, 7 runs (47 atoms): 122 to 553 s each on 16 vCPUs (AMD EPYC, AMD EPYC 9755, Intel Xeon).", "single points in our DFT code, with searches for lower electronic states, by r²SCAN+rVV10, rev-vdW-DF2, RPBE, 4 runs (1 to 47 atoms): 100 to 432 s each on 16 vCPUs (AMD EPYC, Intel Xeon).", "HSE06+rVV10 single point in our DFT code, started from r²SCAN+rVV10's, with searches for lower electronic states, 2 runs (47 atoms): 24 to 29 s each on one H100.", "single points in our DFT code, with searches for lower electronic states, by r²SCAN+rVV10 (46 atoms): 128 s on 16 vCPUs (AMD EPYC).", "HSE06+rVV10 single point in our DFT code, started from r²SCAN+rVV10's, with searches for lower electronic states, 2 runs (1 to 46 atoms): 21 to 24 s each on one H200.", "r²SCAN+rVV10 single points of the free atom in our DFT code, from 2 starts of its spin, with searches for lower electronic states (1 atoms): 160 s on 8 vCPUs (Intel Xeon).", "rev-vdW-DF2 single points of the free atom in our DFT code, from 2 starts of its spin, with searches for lower electronic states (1 atoms): 64 s on 8 vCPUs (AMD EPYC).", "RPBE single points of the free atom in our DFT code, from 2 starts of its spin, with searches for lower electronic states (1 atoms): 135 s on 8 vCPUs (Intel Xeon).", "HSE06+rVV10 single points of the free atom in our DFT code, from 2 starts of its spin, with searches for lower electronic states (1 atoms): 110 s on 8 vCPUs (AMD EPYC).", "r²SCAN+rVV10 relaxation of the solid metal in our DFT code (2 atoms): 32 s on 8 vCPUs (Intel Xeon)."]}